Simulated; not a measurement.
{"formula": "Mg16IrAl12", "space_group": "Cm", "property": "plasma frequency and Fermi velocity", "method": {"name": "r²SCAN", "program": "The DFT code and BoltzTraP2 26.3.1", "known_error": "In our tests on 28 metals, its plasma frequencies missed the measured ones by 13% in the median and were mostly too high, most of all in the magnets Fe and FeSn, at 1.7 and 2.6 times the measured."}, "notes": ["BoltzTraP2 interpolated the bands from 2062 irreducible k-points. The sums over the Fermi surface are at 300 K, without spin–orbit coupling. The plasma frequency is Drude's, unscreened. All electrons are taken to have one mean free path λ, which isn't calculated. Correlations that make electrons heavier are left out."], "structure": {"cell": {"a": 10.396, "b": 14.505, "c": 8.973, "beta": 124.6}, "sites": [["Mg", "2a", 0, 0, 0], ["Mg", "2a", 0.0175, 0, 0.3631], ["Mg", "2a", 0.3197, 0, 0.0594], ["Mg", "2a", 0.3995, 0, 0.6897], ["Mg", "4b", 0.0273, 0.3123, 0.6672], ["Mg", "4b", 0.0576, 0.3788, 0.3779], ["Mg", "4b", 0.2101, 0.2018, 0.0353], ["Mg", "4b", 0.3342, 0.3245, 0.3615], ["Mg", "4b", 0.3543, 0.341, 0.7583], ["Mg", "4b", 0.456, 0.1532, 0.9584], ["Ir", "2a", 0.6887, 0, 0.7137], ["Al", "2a", 0.6556, 0, 0.1876], ["Al", "2a", 0.8294, 0, 0.5556], ["Al", "4b", 0.0039, 0.19, 0.172], ["Al", "4b", 0.1063, 0.0944, 0.7178], ["Al", "4b", 0.1943, 0.1858, 0.5365], ["Al", "4b", 0.238, 0.4086, 0.9867], ["Al", "4b", 0.2694, 0.0914, 0.3359]], "relaxed_in": "r²SCAN", "starting_structure": "a calculated one from the Alexandria database"}, "values": {"plasma_frequency_eV": 3.34, "rms_fermi_velocity_1e5_m_per_s": 4.9, "resistivity_times_mean_free_path_1e-16_ohm_m2": 23.2, "lowest_plasma_frequency_eV": 3.2, "highest_plasma_frequency_eV": 3.45, "resistivity_times_mean_free_path_along_best_axis_1e-16_ohm_m2": 21.6, "resistivity_times_mean_free_path_along_worst_axis_1e-16_ohm_m2": 25.4}, "ground_state": {"method": "r²SCAN", "program": "dft", "energy_above_hull_meV_per_atom": 37, "magnetic_order": "none"}, "notes_on_the_results": {"notes": ["The plasma frequency is 3.45 eV at 12° from [101], 3.37 along b and 3.20 at 2° from [10−1], with a root mean square of 3.34. On their own k-mesh, these sums have 0.34 states per eV and atom at the Fermi level.", "The resistivity times λ is 21.6 × 10⁻¹⁶ Ω m² at 15° from the normal to the ab plane, 23.0 along b and 25.4 at 15° from a, with a harmonic mean of 23.2."]}, "run_times": {"this_property": ["r²SCAN single point with band energies, 10 runs (29 atoms, 90 k-points): from 21 s (bands at 52 k-points) to 6.1 min (bands at 1,031 k-points) on 16 vCPUs, summing to 24 min.", "BoltzTraP2, band interpolation and Boltzmann transport, 5 runs (29 atoms): from 3 s (10 bands, 52 irreducible k-points) to 29 s (11 bands, 2,062 irreducible k-points) on 4 vCPUs (AMD EPYC), summing to 50 s.", "Together these used 6.4 vCPU-hours."]}}